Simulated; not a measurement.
{"formula": "Y6AmO12", "space_group": "R-3", "property": "magnetic ground state among collinear orders", "method": {"name": "r²SCAN", "program": "dft", "known_error": "On compounds of Ce, Yb and the actinides in our tests, it told rightly whether a magnet has a net moment or is an antiferromagnet in 29 of 41, and gave moments to 30 of 43 that have no magnetic order."}, "notes": ["The moments are spins alone, and a site's is that within a sphere whose radius is about 0.4 of its atom's shortest bond.", "A label such as O2 counts that element's sites, in the structure's order.", "The values with spin–orbit coupling rest on a further run, with no atom moved and the spins started along c. All the others leave it out.", "Nearly all the compounds of Am from which the hull is built are copies of like elements' compounds, so a missing competing phase is likelier than usual.", "A partly filled 5f shell has several states in r²SCAN, and a calculation can end in one that is up to 0.1 eV per atom above the lowest, with another gap and another ranking of the magnetic orders. In our tests against measurement, r²SCAN bound trivalent americium too weakly, by about 0.8 eV for each Am atom, and tetravalent by 0.4. So it can make americium divalent where it really isn't.", "The moments on americium are the spins alone, without the orbital moment, which opposes the spin and is usually as large or larger. The real moments on americium, and their order, may be quite different, or they may vanish.", "r²SCAN puts the filled 5f levels of americium too high and the empty ones too low, so the real gap may be much wider than r²SCAN's, as it was by 1.5 to 2 eV in our tests of three dioxides."], "caution": "Some of these results are doubtful; see the notes after them.", "values": {"magnetic_order": "ferromagnetic", "kind_of_order_is_decided_in_this_method": false, "net_moment_μB_per_formula_unit": 3.0, "magnetisation_T": 0.13, "site_moments_μB": {"Am": 3.27, "O2": -0.12}, "with_spin_orbit": {"sizes_of_spin_moments_μB": {"Am": 3.01}, "net_spin_moment_μB_per_formula_unit": 2.86}, "without_it_on_the_same_k_points": {"sizes_of_spin_moments_μB": {"Am": 3.27}, "net_spin_moment_μB_per_formula_unit": 3.0}, "list_of_orders": [{"order": "spins opposed in all of the Am–Am pairs at 6.51 Å", "energy_meV_per_magnetic_atom": -0.1}, {"order": "parallel spins", "energy_meV_per_magnetic_atom": 0}, {"order": "spins opposed in 2/3 of the Am–Am pairs at 6.51 Å", "energy_meV_per_magnetic_atom": 0.1}, {"order": "spins opposed in 1/3 of the Am–Am pairs at 6.51 Å", "energy_meV_per_magnetic_atom": 0.2}]}, "structure": {"cell": {"a": 9.89, "c": 9.399}, "sites": [["Y", "18f", 0.0393, 0.2523, 0.642], ["Am", "3a", 0, 0, 0], ["O", "18f", 0.0312, 0.2219, 0.3992], ["O", "18f", 0.0398, 0.1968, 0.8875]], "relaxed_in": "r²SCAN", "starting_structure": "a guess, made by putting other elements into another crystal's structure, with its cell estimated from like compounds, by learned potentials and a fit to DFT's volumes"}, "ground_state": {"method": "r²SCAN", "program": "dft", "energy_above_hull_meV_per_atom": 0}, "notes_on_the_results": {"notes": ["By their coarse meshes of k-points, the list's energies can be several meV off.", "The lowest orders that were compared lie within 1 meV per magnetic atom of each other, so in this method the crystal would order only below about 10 K, if at all, unless other pairs of spins couple more strongly.", "The magnetic order is undecided, since the lowest states are too close to rank with confidence. One of them has opposed spins and no net moment, and the values are for another.", "No state is clearly lower than this one, of those found from four collinear starts. The list's distances and energies, per Am, are from rougher runs with fewer k-points, on the structure relaxed from parallel spins. With the full k-points, and relaxed only where that promised a gain, the best other state lies 0.1 meV per Am lower. That is so slight that parallel spins are shown by convention. The gap depends on the order: in r²SCAN and on the same k-points, another state, with opposed spins and no net moment, has a gap that is 0.13 eV wider."]}}